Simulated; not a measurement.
{"formula": "Mg3Se2S", "space_group": "Cc", "property": "point defect", "of": {"defect": "N on S's site"}, "method": {"name": "HSE06 supercell at one k-point, with the atoms held where r²SCAN+rVV10 left them after a search in PBEsol, and corrected for its size", "program": "VASP 6.6.1, with our DFT code for the band gap and the permittivities, and pydefect 0.10.1 for the correction", "known_error": "Only two deep acceptors' levels were checked, which were 0.06 and 0.13 eV deeper than measured; it binds localised holes less deeply than our study in r²SCAN, by up to 2 eV in the widest gaps."}, "notes": ["Charges from +3 to −1 were calculated, in a supercell of 48 atoms whose images lie 10.9 Å apart. There, at one mean-value k-point, away from Γ, VASP relaxed 20 defect structures with PBEsol, and then, with r²SCAN+rVV10, the best at each charge that the defect held. A relaxation stops, often at its first step in the second functional, once it is predicted to gain under 4 meV more in the first or 8 meV in the second, and that gain is counted. One that runs out of steps may have up to 50 meV left. The size correction (after Kumagai and Oba) uses a static permittivity of 6.5.", "VASP then ran HSE06 on six of the defect's structures and on the perfect cell, with the atoms held. Those are the states that were stable in r²SCAN or might become so, and the hybrid hasn't tested any other charge. The valence-band top is the perfect cell's highest level, moved by r²SCAN's step from its k-point to the true top, and the gap of 3.8 eV is HSE06's by our DFT code.", "Only the nearest neighbours are listed, so longer bonds may be left out.", "The remaining notes are on the crystal's structure and ground state.", "The gap in r²SCAN+rVV10 is typically 20 to 30% too narrow, by our tests."], "caution": "Some of these results are doubtful; see the notes after them.", "values": {"host_band_gap_eV": 3.85, "stable_charges": [2, 1, 0, -1], "further_charges_may_be_stable": true, "transition_levels": [{"charges": "+2/+1", "above_valence_band_eV": 0.24, "below_conduction_band_eV": 3.61}, {"charges": "+1/0", "above_valence_band_eV": 0.34, "below_conduction_band_eV": 3.51}, {"charges": "0/-1", "above_valence_band_eV": 0.82, "below_conduction_band_eV": 3.03}]}, "structure": {"cell": {"a": 7.143, "b": 12.379, "c": 7.138, "beta": 109.4}, "sites": [["Mg", "4a", 0, 0.0774, 0], ["Mg", "4a", 0.0032, 0.2436, 0.5133], ["Mg", "4a", 0.0176, 0.4162, 0.0138], ["Se", "4a", 0.3811, 0.0839, 0.1337], ["Se", "4a", 0.3824, 0.2525, 0.6336], ["S", "4a", 0.3818, 0.4186, 0.1342]], "relaxed_in": "r²SCAN+rVV10", "starting_structure": "a calculated one from the Alexandria database"}, "ground_state": {"method": "r²SCAN+rVV10", "program": "our DFT code", "energy_above_hull_meV_per_atom": 39, "magnetic_order": "none"}, "notes_on_the_results": {"notes": ["As the Fermi level rises through the gap, the defect's charge goes from +2 to +1, then 0, then −1. (+2/+1) lies 0.24 eV above the valence-band top and 3.61 eV below the conduction-band bottom. (+1/0) lies 0.34 eV above the valence-band top and 3.51 eV below the conduction-band bottom. (0/−1) lies 0.82 eV above the valence-band top and 3.03 eV below the conduction-band bottom.", "Counting from the valence-band top, the study from r²SCAN+rVV10's energies, in the same gap, has (0/−1) at 1.23 eV. That study's energy at a charge of 0 isn't plain r²SCAN's, whose self-interaction tends to spread a carrier. The trapped hole's energy is taken from its orbital, as calculated in the same structure without that carrier.", "At a charge of −1, it has 4 Mg at 2.03 Å, where S had 4 Mg at 2.46 Å. At a charge of 0, with one unpaired electron and 77% of the atoms' spin on one N, it has 4 Mg at 2.11 to 2.18 Å, where S had 4 Mg at 2.46 Å. At a charge of +1, it has 1 S at 1.83 Å and 3 Mg at 2.09 Å, where S had 4 Mg at 2.46 Å (of which 1 Mg is now 4.23 Å away), and lies 1.1 Å off the site, and one S atom has moved 1.4 Å towards the defect's site. At a charge of +2, with one unpaired electron and 87% of the atoms' spin on one N and one S, it has 1 S at 1.70 Å and 3 Mg at 2.16 to 2.20 Å, where S had 4 Mg at 2.46 Å (of which 1 Mg is now 4.38 Å away), and lies 1.2 Å off the site, and one S atom has moved 1.5 Å towards the defect's site.", "At a charge of +2, HSE06 leaves a force of 0.8 eV/Å, net of any in the perfect cell, on an atom, so that state might gain up to some tenths of an eV by relaxing. With self-interaction taken out, the study in r²SCAN traps a hole 1.23 eV from the valence-band top, at a charge of 0. Methods can differ by half an eV or more on such a carrier, even on one structure.", "At a charge of +3 at least one starting structure didn't settle, or rearranged the whole cell, and is left out. That near the valence-band top, and at so high a charge, (+2/+1) may not lie in the gap at all, given the error of the correction for the cell's size.", "No starting structure put a second hole into the first one's distortion, so a state with two may lie lower than any here, which would deepen its level or add one.", "The charge +1 is stable by only 0.05 eV, which is within this method's error, so it may not be stable at all. In the study in r²SCAN, the last hole at a charge of +2 and +1 is bound hardly more deeply, if at all, than one that traps itself in the perfect crystal, which gains perhaps 0.17 eV with its self-interaction avoided. So it may belong or pass to the host, and those charges may not be stable. HSE06 often makes so wide a gap too narrow, by a few tenths of an eV or, in the widest, by over 2 eV, so levels may lie further from one edge or both than is given, and one just inside the true gap may be missed."]}, "run_times": {"this_property": ["Our DFT code, r²SCAN single point (12 atoms, 36 k-points): 11 s on 4 vCPUs (Intel Xeon Platinum 8488C).", "Our DFT code, r²SCAN single point (12 atoms, 135 k-points): 3 s on one H100 GPU.", "Our DFT code, r²SCAN single point with band energies, 3 runs (12 atoms): from 11 s (36 k-points, bands at 13 k-points) to 34 s (36 k-points, bands at 78 k-points) on 4 vCPUs, summing to 62 s.", "Our DFT code, HSE06 single point with band energies (12 atoms, 3×3×3 k-mesh, bands at 3 k-points): 65 s on 16 vCPUs (AMD EPYC).", "Our DFT code, r²SCAN DFPT Γ-point phonons, permittivity and Born charges with their ground state (12 atoms, 36 k-points, further k-points of its own for the field's response): 52 s on 16 vCPUs (AMD EPYC).", "pydefect, finite-size charge corrections, 34 runs: 2 to 3 s each on 4 vCPUs, summing to 74 s.", "Its runs, timed or not, include those on the perfect crystal, and the semilocal search for the defect's structures."]}}